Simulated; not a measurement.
{"material": "amorphous La₂O₃", "defect": "Se in place of O", "method": "These results are calculated by density functional theory, in the hybrid HSE06 unless a key names another functional. The film is modelled by 6 periodic cells, with no surface, which were chosen from 9 for a low energy and a wide gap. First the learned potential PET-MAD-S 1.6 quenched them from the melt at about 400 K/ps, with springs to keep hot anions from pairing. r²SCAN then aged each by keeping whichever of over 100 local disturbances lowered it, and r²SCAN+rVV10 relaxed it to zero stress. Plain r²SCAN then relaxed its atoms once more. Each site is a random O atom of a cell. The film only relaxes about the defect, and isn't melted or annealed with it, so an impurity that was there during growth may be bonded otherwise. Our plane-wave PAW DFT code relaxed each charge at fixed volume and spin, first in r²SCAN (500 eV) from distorted starts and from the neighbouring charges' structures, and then in HSE06 (450 eV) from the best of those, at Γ. Spin–orbit coupling and zero-point motion are left out. Charged cells have Kumagai and Oba's correction, and vertical levels that of Gake et al., both in our own code, with the film's dielectric constants from perturbation theory in r²SCAN, at Γ in one to three of its cells.", "known_error": "In our tests, mostly on vacancies, H and main-group guests in oxides and nitrides, a site's thermodynamic level in HSE06 moved by 0.05 eV in VASP at the same structures (root mean square), by 0.2 in a cell four times as large, and by 0.2 with 60% more starts, which moved a mean of six sites by 0.1. Most hardly moved, and a few by 1 eV or more. Those starts moved HSE06's vertical levels by 0.4 eV, and formation energies in both HSE06 and r²SCAN by 0.2, apart from two sites in Si₃N₄. Where we compared them, HSE06's gaps of such cells lay from about 1.5 eV under measured ones (SiO₂ and AlN) to about 1 over (Nb₂O₅), so whether a level near an edge is in a real film's gap isn't settled.", "check_against_measurements": "In HSE06, eleven vertical levels in amorphous oxides were 0.9 eV from measured absorption, photoemission and detrapping energies (root mean square), which misses our bar of 0.6, though an absorption also has the attraction that these leave out. The error in a change was 1.2 eV, against 2.1 for predicting none. HSE06's thermodynamic levels in two silicate glasses failed against redox potentials in melts: under 80% of pairs were in order, and changes were worse than predicting none. A melt compensates each charge and these cells don't, and the errors follow the defect's charge, by about 1 eV for each unit.", "definitions": "A level is the Fermi level at which two relaxed charges are equal in energy, whatever barrier lies between them. A vertical level keeps the atoms of its first charge, and has no attraction between electron and hole. Each method's edges are its own highest filled and lowest empty levels of the same cell with nothing added. They can be tail states, and they and the film's own traps can lie on the miscoordinated atoms that a fast quench leaves. U is the level at which a charge gains an electron less that at which it loses one. It is given only at sites where every carrier is on or beside the defect, so its mean needn't be the difference of the mean levels. A carrier counts as spread if under about half of it lies in a sphere of 15 atoms' volume. So small a cell can't hold a shallow, hydrogen-like state. A state with no unpaired electron is spin-restricted. Each method has its own state of each charge, which is the lowest that it found, except that one with a spread carrier has to be 0.7 eV lower to count, and one with a carrier trapped elsewhere 0.5 eV. Charges that weren't tried can be lower, as the film itself can trap further carriers. A bond is any contact within 0.45 Å of the covalent radii's sum that no third atom bridges at over 80°. Formation energies have the Fermi level at the method's own valence edge, and exchange atoms with trigonal Se and O₂ molecules. They leave out what the glass itself gained, where undoing the defect shows a gain. An atom's spin or share is that in its Voronoi cell.", "charges_tried": ["+2", "+1", "0", "−1"], "site": "3 of 6", "place_angstrom": [8.65, 11.66, 9.81], "bonds_of_the_O_that_was_there_in_r2scan": "La at 2.41, La at 2.45, La at 2.49, La at 2.59 Å", "the_host_cells_atoms_by_number_of_bonds_in_r2scan": {"La": {"5": 4, "6": 26, "7": 11, "8": 1}, "O": {"3": 3, "4": 49, "5": 10, "6": 1}}, "structure_before_relaxing_made_from_the_r2scan_host": {"lattice_angstrom": [[12.016, 0.162, -0.108], [0.164, 12.496, -0.089], [-0.107, -0.09, 12.37]], "positions_angstrom": {"La1": [8.09, 1.04, 2.44], "La2": [10.42, 8.41, 5.29], "La3": [-0.1, 2.39, 2.33], "La4": [3.98, 11.62, 10.92], "La5": [6.99, 3.82, 8.95], "La6": [6.84, 1.63, 11.67], "La7": [10.46, 0.33, 5.22], "La8": [6.87, 6.96, 11.58], "La9": [8.24, 8.17, 2.29], "La10": [6.95, 2.65, 5.37], "La11": [9.88, 7.03, 9.17], "La12": [1.73, 8.96, 7.64], "La13": [0.61, 5.46, 6.5], "La14": [4.09, 5.59, 7.23], "La15": [5.44, 10.59, 2.0], "La16": [4.31, 4.54, 11.42], "La17": [10.5, 10.83, 1.85], "La18": [5.06, 8.24, 4.88], "La19": [2.74, 5.06, 3.24], "La20": [1.53, 2.1, 5.25], "La21": [10.28, 0.56, 11.14], "La22": [1.36, 2.12, 11.33], "La23": [0.82, 9.83, 11.17], "La24": [10.09, 4.97, 3.71], "La25": [1.81, 8.53, 3.94], "La26": [10.39, 3.1, 8.25], "La27": [7.29, 0.26, 8.06], "La28": [10.23, 10.38, 8.37], "La29": [7.69, 10.49, 11.68], "La30": [0.91, -0.04, 8.38], "La31": [6.61, 9.13, 8.41], "La32": [4.17, 1.62, 1.96], "La33": [3.94, 2.12, 8.11], "La34": [3.46, 7.8, 0.71], "La35": [1.84, 11.6, 1.88], "La36": [6.62, 4.45, 1.97], "La37": [7.77, 6.21, 6.21], "La38": [7.89, 10.69, 4.97], "La39": [4.38, 11.75, 5.57], "La40": [9.56, 4.2, 12.11], "La41": [11.58, 7.22, 1.03], "La42": [1.01, 6.06, 10.17], "O43": [9.82, 9.05, 0.65], "O44": [1.26, 7.61, 11.94], "O45": [11.86, 8.51, 9.18], "O46": [8.92, 2.59, 10.29], "O47": [5.72, 7.41, 7.06], "O48": [6.34, 10.86, 6.94], "O49": [0.58, 9.56, 2.28], "O50": [10.22, 6.06, 5.81], "O51": [6.15, 2.35, 3.12], "O52": [3.91, 8.79, 2.81], "O53": [0.32, 0.38, 3.64], "O54": [2.62, 3.73, 6.58], "O55": [11.26, 2.4, 12.38], "O56": [11.62, 11.53, 9.78], "O57": [3.37, 6.47, 4.98], "O58": [8.02, 0.51, 4.67], "O59": [4.53, 4.22, 9.1], "O60": [2.13, 6.62, 8.14], "O61": [2.72, 0.95, 9.76], "O62": [5.93, 1.59, 9.54], "O63": [8.09, 8.43, 10.17], "O64": [5.25, 2.86, 0.33], "O65": [6.81, 4.64, 11.18], "O66": [5.87, 10.48, 10.16], "O67": [5.72, 10.38, 4.26], "O68": [11.59, 5.16, 8.44], "O69": [8.32, 2.35, 7.31], "O70": [7.88, 10.73, 2.4], "O71": [11.08, 4.86, 1.6], "O72": [0.34, 4.13, 4.52], "O73": [11.8, 1.82, 9.55], "O74": [8.12, 6.11, 1.14], "O75": [1.67, 6.81, 2.33], "O76": [3.26, 9.58, 5.79], "O77": [7.74, 4.77, 4.2], "O78": [6.17, 4.46, 6.73], "O79": [0.59, 7.74, 5.82], "O80": [8.89, 12.37, 12.69], "O81": [10.71, 6.13, 11.22], "O82": [5.46, 1.21, 6.56], "O83": [3.86, 12.18, 3.16], "O84": [8.54, 5.4, 8.36], "O85": [1.99, 4.29, 11.29], "O86": [2.57, 0.61, 6.73], "O87": [9.27, 11.73, 6.82], "O88": [14.35, 10.63, 9.37], "O89": [2.57, 0.74, 0.43], "O90": [5.75, -0.14, 0.42], "O91": [3.02, 10.16, 12.54], "O92": [4.43, 5.47, 1.65], "O93": [7.6, 8.12, 4.58], "O94": [12.02, 11.83, 0.25], "O95": [4.6, 6.82, 11.29], "O96": [10.21, 10.54, 4.2], "O97": [9.96, 2.22, 3.42], "O98": [6.44, 8.77, 0.72], "O99": [10.35, 7.37, 3.17], "O100": [0.09, 10.6, 7.09], "O101": [2.34, 2.74, 2.95], "O102": [8.15, 2.97, 0.99], "O103": [11.69, 1.76, 6.62], "O104": [8.92, 8.48, 7.31], "Se105": [8.65, 11.66, 9.81]}}, "gap_in_hse06_ev": 4.67, "gap_in_r2scan_ev": 3.67, "levels": [{"charges": "+2/+1", "above_valence_edge_in_hse06_ev": 2.17, "below_conduction_edge_in_hse06_ev": 2.49, "above_valence_edge_in_r2scan_ev": 1.42}, {"charges": "+1/0", "above_valence_edge_in_hse06_ev": 1.14, "below_conduction_edge_in_hse06_ev": 3.53, "above_valence_edge_in_r2scan_ev": 0.55}, {"charges": "0/−1", "above_valence_edge_in_hse06_ev": 4.16, "below_conduction_edge_in_hse06_ev": 0.51, "above_valence_edge_in_r2scan_ev": 3.36, "notes_on_hse06": ["Here a carrier lies mainly on the film's atoms beyond the defect's first neighbours at charge −1, in a trap that the film has anyway or that the defect made."]}, {"charges": "+2/0", "above_valence_edge_in_hse06_ev": 1.66, "below_conduction_edge_in_hse06_ev": 3.01, "above_valence_edge_in_r2scan_ev": 0.98}], "vertical_levels": [{"from_charge": "+2", "to_charge": "+1", "above_valence_edge_in_hse06_ev": 4.23, "below_conduction_edge_in_hse06_ev": 0.44}, {"from_charge": "+1", "to_charge": "+2", "above_valence_edge_in_hse06_ev": -0.08, "below_conduction_edge_in_hse06_ev": 4.74, "notes_on_hse06": ["Here it lies within the valence band."]}, {"from_charge": "+1", "to_charge": "0", "above_valence_edge_in_hse06_ev": 2.83, "below_conduction_edge_in_hse06_ev": 1.83}, {"from_charge": "0", "to_charge": "+1", "above_valence_edge_in_hse06_ev": -0.02, "below_conduction_edge_in_hse06_ev": 4.69, "notes_on_hse06": ["Here it lies within the valence band."]}], "u_by_charge_in_hse06_ev": {"+1": -1.04}, "states_in_hse06": [{"charge": "+2", "unpaired_electrons": 0, "carriers": "on or beside the defect", "lowest_of_the_charges_tried_at_fermi_levels": "below 1.66 eV", "formation_energy_in_r2scan_ev": 1.12, "correction_included_in_hse06_ev": 0.42, "bonds_of_the_added_Se": "O at 1.83, La at 2.85, La at 2.88, La at 3.16, La at 3.29, La at 3.38 Å", "new_bonds_between_anions": ["O66–Se105 at 1.83 Å"], "unpaired_electrons_tried_in_either_method": [0, 2], "starts": {"HSE06": 2, "r²SCAN": 19}, "largest_force_ev_per_angstrom": 0.034, "relaxed_positions_of_atoms_that_moved_over_0.15_angstrom": {"La1": [7.92, 0.93, 2.38], "La5": [7.0, 4.02, 8.86], "La6": [6.77, 1.79, 11.48], "La7": [10.38, 0.57, 5.2], "La8": [6.92, 6.89, 11.42], "La9": [8.24, 7.94, 2.37], "La10": [6.93, 2.97, 5.17], "La17": [10.71, 10.86, 2.15], "La20": [1.61, 2.21, 5.32], "La21": [10.42, 0.56, 11.37], "La26": [10.45, 2.88, 8.3], "La27": [7.27, 0.63, 7.46], "La28": [10.38, 10.49, 8.13], "La29": [8.07, 10.19, 12.24], "La31": [6.8, 9.17, 8.35], "La36": [6.61, 4.45, 1.78], "La37": [7.72, 6.36, 6.23], "O43": [9.9, 9.02, 0.85], "O47": [5.66, 7.61, 7.06], "O49": [0.69, 9.57, 2.44], "O50": [10.12, 6.13, 5.92], "O51": [6.12, 2.5, 3.03], "O53": [0.02, 0.23, 3.37], "O55": [11.4, 2.37, 12.45], "O56": [11.41, 11.47, 9.84], "O58": [7.94, 0.52, 4.81], "O62": [6.04, 1.8, 9.2], "O63": [8.2, 8.55, 10.31], "O64": [5.04, 2.8, 0.11], "O65": [6.75, 4.49, 11.21], "O66": [6.29, 10.85, 10.31], "O68": [11.4, 5.09, 8.5], "O69": [8.35, 2.84, 7.15], "O70": [7.94, 10.59, 2.47], "O73": [11.93, 1.71, 9.66], "O74": [8.16, 6.06, 0.98], "O77": [7.69, 4.98, 4.03], "O78": [6.13, 4.65, 6.6], "O80": [9.23, 12.19, 13.0], "O82": [5.34, 1.41, 6.29], "O84": [7.88, 6.16, 8.68], "O87": [9.67, 12.48, 7.26], "O89": [2.75, 0.58, 0.31], "O90": [6.03, 0.11, 0.92], "O94": [12.15, 11.68, 0.21], "O96": [10.2, 10.64, 4.49], "O97": [9.88, 2.41, 3.6], "O98": [6.62, 8.73, 0.71], "O100": [0.29, 10.56, 7.12], "O102": [8.12, 2.81, 0.89], "O104": [8.87, 8.74, 7.24], "Se105": [7.84, 11.7, 9.83]}}, {"charge": "+1", "unpaired_electrons": 1, "carriers": "on or beside the defect", "formation_energy_in_r2scan_ev": 2.54, "correction_included_in_hse06_ev": 0.14, "bonds_of_the_added_Se": "La at 2.81, La at 2.85, La at 3.05, La at 3.12, La at 3.12, La at 3.22 Å", "atoms_with_most_spin": [{"atom": "O66", "spin": 0.49, "from_the_added_atom_angstrom": 2.5, "bonds": "La at 2.44, La at 2.44, La at 2.58 Å"}, {"atom": "Se105", "spin": 0.41}], "other_minima": [{"uncorrected_energy_over_this_in_hse06_ev": 0.09, "unpaired_electrons": 1}], "unpaired_electrons_tried_in_either_method": [1], "starts": {"HSE06": 3, "r²SCAN": 22}, "largest_force_ev_per_angstrom": 0.006, "relaxed_positions_of_atoms_that_moved_over_0.15_angstrom": {"La6": [6.79, 1.62, 11.51], "La7": [10.39, 0.49, 5.17], "La9": [8.21, 7.99, 2.37], "La10": [6.91, 2.86, 5.21], "La15": [5.28, 10.54, 2.08], "La21": [10.38, 0.57, 11.27], "La27": [7.25, 0.49, 7.52], "La28": [10.4, 10.37, 8.15], "La29": [7.67, 10.39, 12.3], "La36": [6.6, 4.42, 1.81], "O43": [9.71, 9.02, 0.76], "O62": [6.02, 1.69, 9.29], "O63": [7.98, 8.14, 10.1], "O64": [5.15, 2.78, 0.17], "O66": [5.99, 10.46, 10.36], "O69": [8.4, 2.54, 7.12], "O77": [7.7, 4.89, 4.1], "O80": [9.08, 12.26, 12.88], "O82": [5.35, 1.34, 6.35], "O90": [5.85, -0.12, 0.58], "O98": [6.42, 8.69, 0.85], "O100": [0.28, 10.6, 7.1], "O102": [8.09, 2.85, 0.86], "Se105": [8.16, 11.59, 9.81]}}, {"charge": "0", "unpaired_electrons": 0, "lowest_of_the_charges_tried_at_fermi_levels": "above 1.66 eV and below 4.16 eV", "formation_energy_in_r2scan_ev": 3.09, "bonds_of_the_added_Se": "La at 2.82, La at 2.82, La at 2.96, La at 2.99, La at 3.17, La at 3.19 Å", "other_minima": [{"uncorrected_energy_over_this_in_hse06_ev": 0.08, "unpaired_electrons": 0}], "unpaired_electrons_tried_in_either_method": [0], "starts": {"HSE06": 2, "r²SCAN": 15}, "largest_force_ev_per_angstrom": 0.015, "relaxed_positions_of_atoms_that_moved_over_0.15_angstrom": {"La3": [0.12, 2.43, 2.3], "La4": [4.11, 11.29, 10.79], "La6": [6.76, 1.5, 11.51], "La8": [6.67, 6.97, 11.49], "La9": [8.16, 7.95, 2.32], "La10": [6.88, 2.86, 5.21], "La15": [5.3, 10.52, 2.03], "La19": [2.85, 5.12, 3.33], "La21": [10.39, 0.53, 11.27], "La27": [7.29, 0.48, 7.49], "La28": [10.4, 10.36, 8.15], "La29": [7.61, 10.27, 12.1], "La31": [6.75, 9.22, 8.43], "La36": [6.61, 4.41, 1.78], "O43": [9.7, 8.94, 0.72], "O49": [0.58, 9.59, 2.43], "O61": [2.81, 0.87, 9.86], "O62": [6.03, 1.65, 9.29], "O63": [8.09, 8.22, 10.19], "O64": [5.08, 2.63, 0.16], "O66": [5.71, 9.81, 10.35], "O69": [8.38, 2.56, 7.11], "O70": [7.81, 10.57, 2.34], "O74": [8.1, 6.04, 1.0], "O77": [7.72, 4.84, 4.06], "O80": [8.99, 12.24, 12.83], "O82": [5.34, 1.35, 6.35], "O87": [9.33, 11.75, 6.67], "O89": [2.0, 1.22, 0.98], "O90": [5.78, -0.39, 0.24], "O95": [4.38, 6.73, 11.32], "O98": [6.34, 8.6, 0.83], "O100": [0.27, 10.63, 7.06], "O101": [2.56, 2.84, 3.27], "O102": [8.06, 2.85, 0.81], "Se105": [8.3, 11.67, 9.76]}}, {"charge": "−1", "unpaired_electrons": 1, "carriers": "some trapped elsewhere in the film", "lowest_of_the_charges_tried_at_fermi_levels": "above 4.16 eV", "formation_energy_in_r2scan_ev": 6.45, "correction_included_in_hse06_ev": -0.05, "bonds_of_the_added_Se": "La at 2.82, La at 2.83, La at 2.95, La at 2.99, La at 3.20, La at 3.21 Å", "atoms_with_most_spin": [{"atom": "La19", "spin": 0.18, "from_the_added_atom_angstrom": 9.8, "bonds": "O at 2.28, O at 2.31, O at 2.31, O at 2.34, O at 3.17 Å"}, {"atom": "La18", "spin": 0.14, "from_the_added_atom_angstrom": 6.7, "bonds": "O at 2.31, O at 2.38, O at 2.41, O at 2.47, O at 2.52, O at 2.67 Å"}], "unpaired_electrons_tried_in_either_method": [1], "starts": {"HSE06": 4, "r²SCAN": 24}, "largest_force_ev_per_angstrom": 0.022, "relaxed_positions_of_atoms_that_moved_over_0.15_angstrom": {"La1": [8.2, 1.15, 2.41], "La3": [0.14, 2.44, 2.31], "La4": [4.11, 11.3, 10.8], "La6": [6.76, 1.51, 11.54], "La8": [6.64, 6.97, 11.51], "La9": [8.14, 7.96, 2.34], "La10": [6.83, 2.86, 5.22], "La15": [5.27, 10.52, 2.04], "La19": [3.0, 5.15, 3.34], "La21": [10.38, 0.56, 11.26], "La27": [7.3, 0.47, 7.51], "La28": [10.42, 10.36, 8.15], "La29": [7.58, 10.29, 12.12], "La31": [6.76, 9.2, 8.41], "O43": [9.65, 8.95, 0.7], "O57": [3.16, 6.61, 5.13], "O61": [2.81, 0.87, 9.88], "O62": [6.04, 1.64, 9.32], "O63": [8.04, 8.14, 10.15], "O64": [5.05, 2.61, 0.15], "O66": [5.71, 9.82, 10.35], "O69": [8.39, 2.53, 7.13], "O70": [7.78, 10.58, 2.34], "O80": [8.97, 12.26, 12.82], "O82": [5.34, 1.33, 6.38], "O87": [9.33, 11.73, 6.66], "O89": [1.99, 1.21, 1.01], "O90": [5.77, -0.4, 0.24], "O92": [4.38, 5.37, 1.46], "O95": [4.36, 6.75, 11.27], "O98": [6.3, 8.62, 0.84], "O100": [0.27, 10.67, 7.08], "O101": [2.56, 2.89, 3.27], "O102": [8.05, 2.88, 0.84], "Se105": [8.31, 11.65, 9.77]}}]}